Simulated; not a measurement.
{"formula": "ScIr2O6", "space_group": "P-31m", "property": "magnetic moments under pressure", "method": {"name": "r²SCAN, from cells of slightly less and more volume with the shape and atoms relaxed, at 0 K", "program": "dft", "known_error": "In our tests of r²SCAN on three strongly magnetic metals, the net moment's fall with pressure was within 12% of the measured one in two of them, but three times too small in YFe₂, and in 29 crystals whose d ln m/d ln V was 1 or more, another meta-GGA found no magnetic order in half, and typically differed by a factor of two in the rest."}, "notes": ["The values leave out spin–orbit coupling.", "The remaining notes are on the crystal's structure and ground state.", "Without a U, r²SCAN can turn an insulating oxide or halide with moments into a metal.", "The magnetic orders were compared without spin–orbit coupling, which is strong on Ir, and can change which is lowest.", "r²SCAN can give a metal moments that are too large, or that the real one lacks, and can choose the wrong order."], "caution": "The crystal's structure or ground state is in some doubt; see the notes after the results.", "structure": {"cell": {"a": 5.08, "c": 4.562}, "sites": [["Sc", "1a", 0, 0, 0], ["Ir", "2d", "1/3", "2/3", 0.5], ["O", "6k", 0.3447, 0, 0.2642]], "relaxed_in": "r²SCAN", "starting_structure": "a calculated one from the Alexandria database"}, "values": {"log_moment_slope_with_log_volume": 0.66, "hydrostatic_bulk_modulus_GPa": 182}, "ground_state": {"method": "r²SCAN", "program": "dft", "energy_above_hull_meV_per_atom": 110, "magnetic_order": "antiferromagnetic"}, "notes_on_the_results": {"notes": ["With 2% less and more volume (steps of 0.02 in ln V), and the shape and atoms relaxed, in the same magnetic order, the pressure changes by +3.79 and −3.49 GPa, which is a bulk modulus of 182 GPa. Each 1% of volume changes a by 0.19% and c by 0.63%.", "The integral of the spin density's size, which is 0.31 μB per atom, changes by −1.41% when squeezed and by +1.24% when stretched, so d ln m/d ln V is 0.66.", "The remaining notes are on the crystal's structure and ground state.", "The Ir ions lie on a symmetry axis and, by a rough count from the net moment, may have their d level partly filled. Uniform strains that split it led to no clearly lower state, but no run started from a Jahn–Teller distortion that alternates from ion to ion. So r²SCAN could have missed a gap that needs such a distortion, or an order of the orbitals or charges."]}, "run_times": {"this_property": ["r²SCAN relaxation in a fixed cell, 5 runs (18 atoms, 600 k-points, spin-polarised): from 35 s (3 steps) to 55 s (1 step) on 16 vCPUs (AMD EPYC), summing to 3.9 min."]}}